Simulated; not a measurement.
{"formula": "FeSb2S4", "space_group": "Pnma", "property": "relaxed structure and ground state", "method": {"name": "rVV10", "program": "VASP 6.6.1", "in_general": "The crystal is relaxed with density functional theory in VASP, a plane-wave PAW code, using rVV10, a nonlocal van der Waals functional, with spin. DFT starts from a learned potential's guess (PET-MAD or PET-OMat) where that lies near the starting structure, and from the starting structure too where the guess goes far. A few collinear magnetic orders are tried wherever a moment survives, and the relaxation keeps the starting symmetry unless such an order lowers it. All this is at 0 K, for perfectly ordered crystals, without zero-point energy, spin–orbit coupling or a Hubbard U. VASP gives the energies, forces and stresses, and our own optimiser moves the atoms and the cell, with the stress corrected for the finite cutoff."}, "structure": {"cell": {"a": 11.408, "b": 3.685, "c": 13.881}, "sites": [["Fe", "4c", 0.1718, 0.25, 0.1585], ["Sb", "4c", 0.029, 0.25, 0.6147], ["Sb", "4c", 0.3501, 0.25, 0.4225], ["S", "4c", 0.0984, 0.25, 0.3074], ["S", "4c", 0.212, 0.25, 0.717], ["S", "4c", 0.269, 0.25, 0.0124], ["S", "4c", 0.4374, 0.25, 0.5983]], "relaxed_in": "rVV10", "starting_structure": "a measured one from the Crystallography Open Database", "before_relaxation": {"space_group": "Pnma", "cell": {"a": 11.401, "b": 3.758, "c": 14.148}, "sites": [["Fe", "4c", 0.1834, 0.25, 0.1652], ["Sb", "4c", 0.0388, 0.25, 0.6145], ["Sb", "4c", 0.3554, 0.25, 0.4371], ["S", "4c", 0.078, 0.25, 0.3158], ["S", "4c", 0.1955, 0.25, 0.7298], ["S", "4c", 0.2764, 0.25, 0.0055], ["S", "4c", 0.4506, 0.25, 0.5954]]}}, "values": {"volume_Å3_per_atom": 20.84, "density_g_per_cm3": 4.87, "formation_energy_eV_per_atom": -0.275, "band_gap_eV": 0.2, "least_direct_gap_eV": 0.54, "magnetic_order": "none"}, "measured": ["Measured at an unlisted temperature: a = 11.401 Å, b = 3.758 Å and c = 14.148 Å (Lemoine et al., Acta Crystallographica C, 1991; COD 9011372). The relaxed volume is 3.7% smaller. In the measured cell, the relaxed fractional coordinates put every atom within 0.27 Å of its measured place. One Fe atom's 6 nearest S in the measured crystal lie at a mean of 2.53 Å, and in the relaxed one the same atoms lie at a mean of 2.35 Å. One Sb atom's 3 nearest S in the measured crystal lie at a mean of 2.48 Å, and in the relaxed one the same atoms lie at a mean of 2.56 Å. Either the calculation or the measurement may be at fault, since published coordinates are often much less sure than the cell."], "notes_on_the_results": {"notes": ["Relaxed FeSb₂S₄: space group Pnma, 28 atoms in the primitive cell, 20.84 Å³ per atom, 4.87 g/cm³", "Neighbours: Fe has 6 S at 2.23 to 2.41 Å [FeS₆ octahedron, angles 79 to 102°]. Sb1 has 5 S (1 at 2.53, 2 at 2.58 and 2 at 3.27 Å) [SbS₃ trigonal pyramid; 1 more S at 3.45 Å]. Sb2 has 6 S (3 at 2.61 to 2.64 and 3 at 3.06 to 3.29 Å) [2 more S at 3.47 Å]. S1 has 1 Fe at 2.23 Å and 3 Sb (2 at 2.58 and 1 at 3.29 Å). S2 has 2 Fe at 2.41 Å and 1 Sb at 2.53 Å. S3 has 1 Fe at 2.31 Å and 4 Sb (2 at 2.61 and 2 at 3.27 Å). S4 has 2 Fe at 2.38 Å (102° apart) and 3 Sb (1 at 2.64 and 2 at 3.06 Å). The shortest Fe–Fe distance is 3.69 Å, Sb–Sb 3.69 Å and Fe–Sb 3.77 Å.", "The strongest bonds, judged by their lengths, form layers, and the shortest contact between those is Sb–S at 3.06 Å. The longer bonds between the layers would make it count as three-dimensional if all were about 0.1 Å shorter, so calling it layered says little about how firmly the layers hold.", "Formation energy: −0.275 eV per atom, from ferromagnetic bcc Fe (space group Im-3m), rhombohedral Sb (space group R-3m) and orthorhombic S₈ (space group Fddd).", "Magnetism: no moments.", "This is the lowest state found from 15 collinear starts. With each relaxed and with the full k-points, this state lies 133 meV per Fe below parallel spins.", "Band gap (rVV10): 0.20 eV, indirect, from Γ to a point near k = (0.17, 0.5, 0.5). The least direct gap is 0.54 eV, at a point near k = (0, 0.24, 0.26). Here k is in the reciprocal axes of the conventional cell."]}, "run_times": {"this_calculation": ["The learned potential PET-OMat, first guess at the structure, which DFT may not use (28 atoms): 8 s on 4 vCPUs (Intel Xeon).", "VASP, rVV10 single point, 19 runs (light settings): from 3.5 min (28 atoms, 60 k-points) to 78 min (56 atoms, 24 k-points, spin-polarised) on 32 vCPUs, summing to 7.7 h.", "The learned potential PET-OMat, finite-difference Hessian to precondition DFT's relaxation, 5 runs: from 9 s (28 atoms) to 24 s (56 atoms) on 4 vCPUs, summing to 77 s.", "VASP, rVV10 relaxation, 5 runs: from 18 min (28 atoms, 40 k-points, 3 steps) to 4.4 h (56 atoms, 12 k-points, spin-polarised, 9 steps) on 32 vCPUs, summing to 8.8 h.", "VASP, rVV10 single point with band energies (28 atoms, 40 k-points, bands at 123 k-points): 45 min on 32 vCPUs (AMD EPYC).", "Together these used 550 vCPU-hours."]}}